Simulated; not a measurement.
{"formula": "Ca2RhGa3", "space_group": "P6_3/mmc", "property": "electric field gradients and quadrupole couplings", "method": {"name": "r²SCAN", "program": "dft", "known_error": "In our tests on 74 crystals, 83 quadrupole couplings of various elements lay typically 10% from the measured ones, and within 25% four times in five, though small ones can be far off."}, "notes": ["The gradients are for atoms at rest. Vzz is the tensor's principal value of largest size. A coupling is the size of eQVzz/h, for the isotope's tabulated quadrupole moment Q (Stone, IAEA, INDC(NDS)-0833, 2021)."], "caution": "Some of these results are doubtful; see the notes after them.", "structure": {"cell": {"a": 5.495, "c": 8.709}, "sites": [["Ca", "4f", "1/3", "2/3", 0.054], ["Rh", "2a", 0, 0, 0], ["Ga", "6h", 0.8384, 0.6768, 0.25]], "relaxed_in": "r²SCAN", "starting_structure": "a calculated one from the Alexandria database"}, "values": {"sites": {"Ca": {"Vzz_1e21_V_per_m2": 1.9, "asymmetry": 0.0, "isotope": "43Ca", "quadrupole_coupling_size_MHz": 1.88, "highest_NQR_line_MHz": 0.402}, "Rh": {"Vzz_1e21_V_per_m2": -2.06, "asymmetry": 0.0}, "Ga": {"Vzz_1e21_V_per_m2": -8.13, "asymmetry": 0.0, "Vzz_axis": "along c", "isotope": "69Ga", "quadrupole_coupling_size_MHz": 33.6, "highest_NQR_line_MHz": 16.8}}}, "ground_state": {"method": "r²SCAN", "program": "dft", "energy_above_hull_meV_per_atom": 1, "magnetic_order": "none"}, "notes_on_the_results": {"notes": ["By Löwdin's projections, Ga's p orbital along the axis of Vzz holds 0.93 electrons, and the two across it 0.72 each on average. These counts move charge from anions to cations, so they compare only between sites with like neighbours, and to about 0.03 electron. In our tests such counts followed large changes of a gradient, but not always those of about 10%.", "At Ca and Rh, a coarser mesh of k-points may change the gradient by up to a quarter, or by 0.04 × 10²¹ V/m² where it is small."]}, "run_times": {"this_property": ["r²SCAN single point with electric field gradients (12 atoms, 1,152 k-points): 10 s on 16 vCPUs (AMD EPYC).", "r²SCAN single point with electric field gradients (12 atoms, 486 k-points): 19 s on 4 vCPUs (AMD EPYC).", "r²SCAN single point (12 atoms, 486 k-points): 24 s on 4 vCPUs (AMD EPYC).", "Together these used 5.5 vCPU-minutes."]}}